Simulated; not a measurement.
{"formula": "La5Sb3", "space_group": "P6_3/mcm", "property": "surface energy and work function", "of": {"face": "(1 0 -1 0)", "terminations": ["LaSb, with La at 2.11 Å beneath it as cut", "La, with La at 0.65 Å and Sb at 1.06 Å beneath it as cut"]}, "method": {"name": "r²SCAN+rVV10 on a slab", "program": "dft", "known_error": "In our r²SCAN tests on four faces of Fe and Ni, work functions were 0.25 to 1.0 eV too low, and Fe's mean surface energy matched measurement; other magnets' are untested."}, "notes": ["The slab was started in the crystal's magnetic order, and no other was tried at the face.", "The surface stress is rough: in our test on one face of a metal, it went from 0.8 to 1.9 N/m with the mesh and the thickness.", "The cut breaks 12.6 La–La (3.98 to 4.11 Å) and 12.6 La–Sb (3.22 to 3.40 Å) bonds per nm², for the two new faces together.", "The slab's two sides differ, so its energy and stress are their means, and any pair of numbers is in the order of the terminations.", "The slab is bare and stoichiometric. A learned potential (PET-OMat) chose its cut and starting positions, from which r²SCAN+rVV10 relaxed it, with its middle held. A reconstruction may have been missed, and no other thickness was tried.", "The values leave out spin–orbit coupling."], "caution": "The crystal's structure or ground state is in some doubt; see the notes after the results.", "structure": {"cell": {"a": 9.542, "c": 6.631}, "sites": [["La", "4d", "1/3", "2/3", 0], ["La", "6g", 0.2549, 0, 0.25], ["Sb", "6g", 0.6167, 0, 0.25]], "relaxed_in": "r²SCAN+rVV10", "starting_structure": "a calculated one from the Materials Project", "slab": {"atoms": 32, "thickness_A": 16.5, "surface_cell": {"a": 6.63, "b": 9.54, "gamma": 90.0}}}, "values": {"mean_surface_energy_J_per_m2": 0.98, "work_function_eV": [2.73, 2.88], "mean_tensile_surface_stress_averaged_over_directions_N_per_m": 0.5, "outer_atoms_move_out_from_slab_middle_A": [{"Sb": -0.06, "La": 0.04}, {"La": -0.2}]}, "ground_state": {"method": "r²SCAN+rVV10", "program": "dft", "energy_above_hull_meV_per_atom": 12, "magnetic_order": "ferromagnetic", "kind_of_order_is_decided_in_this_method": false}, "notes_on_the_results": {"notes": ["Another cut of this face gives 0.96 J/m².", "The remaining notes are on the crystal's structure and ground state.", "Learned potentials relaxed some other structures of this formula and put them higher, and DFT didn't calculate them, so one may still be lower.", "The magnetic order is undecided, since the lowest states are too close to rank with confidence. DFT often gives a metal weak moments that the real one lacks, so this one's may not be real."]}, "run_times": {"this_property": ["The learned potential PET-OMat, first guess at the structure, which DFT may not use (16 atoms): 10 s on 4 vCPUs (AMD EPYC).", "The learned potential PET-OMat, screening and relaxations of candidate slabs, 3 runs (at most 96 atoms): from 53 s (1 face) to 2.0 min (11 faces) on 16 vCPUs, summing to 3.8 min.", "r²SCAN+rVV10 relaxation in a fixed cell, 5 runs (32 atoms, spin-polarised, cell with vacuum): from 1.8 min (16 k-points, 5 steps) to 5.8 min (24 k-points, 6 steps) on 16 vCPUs (AMD EPYC), summing to 17 min.", "r²SCAN+rVV10 single point, 7 runs (spin-polarised): from 61 s (16 atoms, 360 k-points) to 7.7 min (32 atoms, 36 k-points, cell with vacuum) on 16 vCPUs (AMD EPYC), summing to 27 min.", "r²SCAN+rVV10 single point (32 atoms, 54 k-points, spin-polarised, cell with vacuum): 11 s on one H100 GPU.", "Together these used 13 vCPU-hours and 11 s of an H100.", "These runs were for 5 cuts of its faces together."]}}